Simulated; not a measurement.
{"formula": "C12H12FeO6", "space_group": "P2_1/c", "property": "relaxed structure and formation energy", "method": {"name": "r²SCAN+rVV10", "program": "dft", "known_error": "On molecular and organic crystals with hydrogen in our tests, none with a Hubbard U, it put 14 formation energies 0.1 eV per atom below their measured enthalpies, and made volumes 5% too small, on average. Its competing phases and elements may have used one too. Put on one zero, their energies agreed within 0.13 meV per atom in nine of ten, but about one magnetic run in fifty ended in another state."}, "notes": ["The hull is built from a list of measured and predicted phases of these elements, in the same method. Most of those were relaxed by a learned potential and then loosely by DFT, which in a few left the potential's cell as it was.", "In our tests the cohesive energies of 22 transition metals missed by 0.4 eV per atom on average, and a compound carries its elements' errors in proportion.", "The formation energy leaves out zero-point energy, which matters with so much hydrogen.", "An organic compound can lie far above the hull and still keep, since its bonds change only over high barriers.", "The groups are judged by their atoms' distances, and leave out bonds to metals.", "A label such as H1 counts that element's sites, in the structure's order.", "Our list of phases has no other structure of this formula, so none was compared.", "Without a U, the gap in r²SCAN+rVV10 of a compound with moments on an open d shell can be several times too narrow.", "r²SCAN+rVV10 can choose the wrong magnetic order, or give one to a crystal that really has none."], "caution": "Some of these results are doubtful; see the notes after them.", "values": {"formation_energy_eV_per_atom": -0.467, "energy_above_hull_meV_per_atom": 169, "cohesive_energy_eV_per_atom": 5.07, "band_gap_eV": 0.23, "gap_is_direct": false, "least_direct_gap_eV": 0.25, "density_g_per_cm3": 1.78, "volume_Å3_per_atom": 9.26, "magnetic_order": "ferromagnetic", "kind_of_order_is_decided_in_this_method": false, "net_moment_μB_per_formula_unit": 4.0, "covalent_groups_of_non_metals_per_formula_unit": {"H2O": 2, "C12H8O4": 1}, "dimensions_of_bonding": 3, "is_polar": false, "nearest_neighbours_Å": {"H–O": 0.97, "H–C": 1.08, "C–O": 1.27, "C–C": 1.35, "Fe–O": 2.06}, "neighbours": {"Fe": "6 O (2 at 2.06, 2 at 2.08 and 2 at 2.09 Å) [FeO₆ octahedron, angles 82 to 98°]", "H1": "1 O at 0.99 Å, facing 1 O at 1.69 Å (O–H···O 178°)", "H2": "1 O at 0.97 Å, facing 1 O at 1.88 Å (O–H···O 164°)", "H3, H4, H5 and H6": "1 C at 1.08 to 1.09 Å", "C1": "2 O at 1.27 and 1.28 Å (122° apart) and 1 C at 1.46 Å", "C2, C3, C5 and C6": "1 H at 1.08 to 1.09 Å and 2 C at 1.35 to 1.46 Å (C–C–C 121 to 127°)", "C4": "3 C (2 at 1.41 and 1 at 1.44 Å)", "O1": "2 H at 0.97 and 0.99 Å (107° apart) and 1 Fe at 2.09 Å", "O2 and O3": "1 C at 1.27 to 1.28 Å and 1 Fe at 2.06 to 2.08 Å (C–O–Fe 123 to 134°)"}, "lowest_mixture_of_other_formulas": [{"formula": "H2O", "space_group": "R-3", "share_of_atoms": 0.452, "formation_energy_eV_per_atom": -1.067, "structure_is_from": "the Materials Project"}, {"formula": "C", "share_of_atoms": 0.366}, {"formula": "CH4", "space_group": "I-43m", "share_of_atoms": 0.107, "formation_energy_eV_per_atom": -0.258, "structure_is_from": "the Materials Project"}, {"formula": "Fe3O4", "space_group": "Fd-3m", "share_of_atoms": 0.075, "formation_energy_eV_per_atom": -1.677, "structure_is_from": "the Materials Project"}], "energy_above_that_mixture_meV_per_atom": 169}, "structure": {"cell": {"a": 12.787, "b": 6.198, "c": 7.256, "beta": 93.32}, "sites": [["Fe", "2a", 0, 0, 0], ["H", "4e", 0.0823, 0.1008, 0.4106], ["H", "4e", 0.0796, 0.1199, 0.6266], ["H", "4e", 0.2437, 0.0778, 0.1126], ["H", "4e", 0.2969, 0.6059, 0.2083], ["H", "4e", 0.3659, 0.2133, 0.4662], ["H", "4e", 0.4594, 0.6501, 0.1454], ["C", "4e", 0.1466, 0.7506, 0.7533], ["C", "4e", 0.2532, 0.7448, 0.6932], ["C", "4e", 0.2946, 0.5626, 0.6258], ["C", "4e", 0.3989, 0.5356, 0.564], ["C", "4e", 0.4252, 0.1615, 0.9814], ["C", "4e", 0.4764, 0.6969, 0.5811], ["O", "4e", 0.0791, 0.2045, 0.5133], ["O", "4e", 0.0884, 0.5822, 0.7395], ["O", "4e", 0.1141, 0.5741, 0.3203]], "relaxed_in": "r²SCAN+rVV10", "before_relaxation": {"source": "a measured one from the Crystallography Open Database", "space_group": "P2_1/c", "cell": {"a": 13.058, "b": 6.386, "c": 7.409, "beta": 90}, "sites": [["Fe", "2a", 0, 0, 0], ["H", "4e", 0.087, 0.116, 0.426], ["H", "4e", 0.1, 0.154, 0.607], ["H", "4e", 0.2511, 0.0535, 0.115], ["H", "4e", 0.2937, 0.6448, 0.2018], ["H", "4e", 0.3781, 0.2428, 0.4668], ["H", "4e", 0.4615, 0.6949, 0.1514], ["C", "4e", 0.1448, 0.7471, 0.75], ["C", "4e", 0.253, 0.7364, 0.6912], ["C", "4e", 0.2938, 0.5625, 0.6238], ["C", "4e", 0.3998, 0.5359, 0.5618], ["C", "4e", 0.4267, 0.1515, 0.9781], ["C", "4e", 0.4761, 0.683, 0.588], ["O", "4e", 0.0797, 0.2086, 0.5075], ["O", "4e", 0.0895, 0.5892, 0.7302], ["O", "4e", 0.113, 0.5807, 0.3125]]}}, "measured": ["Measured at an unlisted temperature: a = 13.058 Å, b = 6.386 Å, c = 7.409 Å and β = 90.00° (Inorganic Chemistry, 2011; COD 4326022). The relaxed volume is 7.1% smaller. In the measured cell, the relaxed fractional coordinates put every atom but H within 0.11 Å of its measured place, and every H within 0.38 Å. A measured place of H is often rough, above all where it was found with X-rays, which hardly see H and put it too near the atom that it is bonded to."], "notes_on_the_results": {"notes": ["DFT reaches this structure both by itself and after a learned potential has taken the relaxation's first steps. No distortion of lower symmetry was looked for, except any that an order of spins or orbitals brings, so the crystal may be unstable against one.", "Its volume ends 7% smaller than in the measured structure from which it began.", "The formation energy is relative to ferromagnetic bcc Fe, H₂ molecules, graphite and O₂ molecules.", "The magnetic order is undecided, since the lowest states are too close to rank with confidence.", "The gap depends on the order: in r²SCAN+rVV10 and on the same k-points, another state, with opposed spins and no net moment, has a gap that is 0.11 eV wider.", "The band gap is indirect, from the zone-boundary point k = (0.5, 0, −0.5) to a point near k = (0.4, 0.32, −0.28). Both edges of the gap belong to the minority spin. The least direct gap within one spin lies at a point near k = (0.5, 0.08, −0.42). Here k is in the reciprocal axes of the conventional cell."]}, "run_times": {"relaxation_and_ground_state": ["The learned potential PET-OMat, first guess at the structure, which DFT may not use (62 atoms): 13 s on 4 vCPUs (Intel Xeon).", "r²SCAN+rVV10 single point (62 atoms, 18 k-points, spin-polarised): 57 s on 16 vCPUs (AMD EPYC).", "r²SCAN+rVV10 relaxation, 4 runs (spin-polarised): from 24 s (62 atoms, 36 k-points, 2 steps) to 2.2 min (124 atoms, 16 k-points, 6 steps) on 16 vCPUs (AMD EPYC), summing to 4.9 min.", "r²SCAN+rVV10 single point, 21 runs: from 10 s (62 atoms, 36 k-points, light settings) to 2.7 min (124 atoms, 40 k-points, spin-polarised) on 16 vCPUs (AMD EPYC), summing to 15 min.", "r²SCAN+rVV10 single point with band energies, 4 runs (62 atoms, 80 k-points, spin-polarised): from 55 s (bands at 15 k-points) to 92 s (bands at 93 k-points) on 16 vCPUs (AMD EPYC), summing to 4.8 min.", "Together these used 6.8 vCPU-hours."]}}